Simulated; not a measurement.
{"material": "amorphous Ta₆₆Zr₂₂Si₁₂ oxide", "family": "amorphous high-κ oxides", "design": {"base": "Ta", "second": "Si", "second_percent": 12, "third": "Zr", "third_percent": 22, "fourth": null, "fourth_percent": 0, "nitrogen": 0}, "nominal_atomic_percent": {"O": 69.97, "Si": 3.6, "Ta": 19.82, "Zr": 6.61}, "method": "One cell of this glass, which learned potentials quenched from the melt and DFT then relaxed. One cell's values scatter about the glass's. Springs kept the hot anions from pairing. So fast a quench leaves more disorder than a real glass has, and the composition may really crystallise or unmix. VASP then calculated the cells in r²SCAN+rVV10 at one k-point, without spin. A cell counts as relaxed if no force is over 0.15 eV/Å. A learned potential proposes how the ions follow a strain or a field, and directions in which it slides are pinned. That can leave one cell's modulus a fifth too high. The moduli are Voigt's averages, an upper bound. Neighbours are counted within 1.32 times the cation's usual distance to its three nearest anions, and their means are over the cations. The mean bond length averages each kind of bond's median. The formation energy is from the elements' crystals and molecules, whose runs had their own cutoff and k-meshes, with no correction. The electrons' responses are plain r²SCAN's. The spectrum is of independent electrons on a finer mesh, with the empty bands raised by HSE06's shift. Tauc's line is fitted where α is 30,000 to 200,000 per cm, and no gap is given where it ends well below the cells' lowest transitions. The index is at 633 nm, from ε∞ in a finite field, with that spectrum's dispersion.", "check_against_measurements": {"summary": "Against measurements on dense films and bulk glasses of oxides and oxynitrides, this method's mean error, and its root-mean-square error in a change, were: density 1% low and 5% (45 cases); Young's modulus 18% low and 21% (29 cases); index 1% high and 3% (34 cases); dielectric constant κ 3% low and 37% (76 cases); Tauc gap 13% low and 23% (31 cases, and 1 with no value). Over amorphous materials of all sorts, they were 1% high and 2% for 50 bond lengths, and 1% high and 13% for 53 coordination numbers. No formation energy or thermal conductivity was compared.", "properties": {"density": {"bar": "met", "least_change_taken_as_resolved": "12%"}, "Young's modulus": {"bar": "missed, with an error in a change of 21% (23% among films), against a bar of 11% and 64% for predicting no change", "least_change_taken_as_resolved": "26%"}, "refractive index": {"bar": "missed, with an error in a change of 4.1% among films, against a bar of 3.5% and 19% for predicting no change", "least_change_taken_as_resolved": "7%"}, "dielectric constant κ": {"bar": "missed, with an error in a change of 37% (45% among films), against a bar of 15% and 90% for predicting no change", "least_change_taken_as_resolved": "57%"}, "Tauc gap": {"bar": "missed, with an error in a change of 23%, against a bar of 9% and 39% for predicting no change", "least_change_taken_as_resolved": "26%"}, "mean bond length": {"bar": "missed, with an error in a change of 2.7% among films, against a bar of 2% and 22% for predicting no change", "least_change_taken_as_resolved": "4%"}, "mean coordination number": {"bar": "missed, with an error in a change of 13% (15% among films), against a bar of 10% and 69% for predicting no change", "least_change_taken_as_resolved": "17%"}}}, "atoms_in_the_cell": {"O": 70, "Si": 3, "Ta": 20, "Zr": 7}, "density_g_per_cm3": 6.324, "youngs_modulus_gpa": 85.333, "mean_coordination": 5.567, "mean_bond_length_angstrom": 1.97, "formation_energy_ev_per_atom": -3.128, "static_dielectric_constant": 15.895, "refractive_index": 2.0, "tauc_gap_ev": 4.943, "bulk_modulus_gpa": 72.169, "shear_modulus_gpa": 32.747, "electronic_dielectric_constant": 3.853, "hse06_gap_between_levels_at_gamma_ev": 4.786, "failures": [], "structure_from_the_learned_potential": {"cubic_cell_side_angstrom": 11.341, "positions_angstrom": {"O": [[5.033, 5.186, 11.338], [2.103, 1.889, 3.11], [6.045, 9.102, 7.908], [3.301, 2.171, 7.453], [1.306, 10.175, 3.628], [0.774, 7.606, 3.822], [3.04, 0.626, 5.297], [10.252, 0.1, 2.948], [1.694, 0.275, 7.656], [6.197, 4.835, 6.62], [8.13, 3.039, 9.662], [6.819, 3.502, 4.5], [5.66, 6.422, 4.375], [8.742, 1.256, 0.667], [5.064, 4.159, 2.621], [8.447, 9.73, 7.32], [2.159, 4.879, 2.916], [7.836, 7.019, 6.214], [3.359, 0.359, 1.535], [3.139, 2.87, 0.603], [11.178, 2.127, 7.004], [8.133, 3.495, 2.103], [5.089, 8.566, 5.61], [10.908, 6.537, 6.079], [7.95, 0.429, 9.107], [4.412, 4.449, 8.628], [5.672, 9.601, 1.872], [11.275, 3.32, 9.547], [7.437, 5.92, 0.569], [10.775, 5.316, 2.531], [3.485, 7.5, 3.347], [9.803, 6.972, 0.888], [4.217, 10.974, 7.433], [10.772, 9.011, 2.122], [5.165, 1.447, 3.662], [3.425, 8.354, 8.747], [1.538, 4.175, 7.511], [1.48, 7.309, 1.006], [8.698, 5.884, 9.101], [0.001, 2.372, 1.613], [10.021, 7.757, 8.08], [2.553, 5.923, 10.378], [9.607, 4.284, 0.217], [3.885, 9.895, 3.709], [8.93, 4.821, 5.615], [5.776, 7.754, 10.875], [7.792, 1.38, 3.418], [3.772, 4.229, 5.454], [2.403, 3.449, 9.681], [6.839, 11.031, 5.563], [3.343, 9.272, 11.316], [5.345, 2.419, 10.063], [8.062, 5.86, 3.31], [10.086, 4.454, 7.625], [6.04, 10.698, 10.395], [2.549, 6.566, 5.384], [8.628, 1.987, 6.105], [8.434, 8.981, 10.15], [6.142, 1.833, 1.053], [7.086, 8.716, 3.962], [0.813, 11.114, 1.248], [1.511, 1.178, 10.423], [1.413, 6.553, 8.074], [5.452, 7.018, 1.94], [11.078, 5.797, 10.051], [2.525, 9.1, 6.146], [10.208, 2.734, 3.986], [0.319, 8.569, 10.198], [5.797, 2.12, 6.583], [0.486, 4.185, 5.19]], "Si": [[5.919, 6.42, 0.517], [3.052, 0.655, 6.897], [0.11, 10.418, 2.5]], "Ta": [[4.725, 3.675, 6.977], [2.285, 8.621, 4.345], [10.15, 3.194, 5.944], [5.361, 8.34, 3.402], [0.06, 7.189, 2.085], [5.164, 9.435, 0.117], [7.045, 1.487, 5.296], [7.164, 5.342, 4.998], [1.304, 5.037, 9.292], [1.213, 5.7, 6.327], [4.131, 3.717, 10.52], [9.341, 6.281, 7.206], [9.468, 1.698, 2.308], [4.132, 9.129, 7.253], [1.808, 1.398, 0.876], [6.32, 2.794, 2.588], [9.573, 4.201, 9.703], [7.536, 9.997, 8.909], [8.885, 5.337, 1.682], [3.511, 0.539, 3.439]], "Zr": [[2.136, 7.929, 10.361], [7.157, 1.552, 10.592], [3.834, 5.399, 3.788], [0.733, 3.569, 3.201], [9.957, 7.609, 10.092], [7.112, 9.029, 5.968], [1.309, 2.061, 8.509]]}}, "structure_relaxed_by_dft": {"cubic_cell_side_angstrom": 11.277, "positions_angstrom": {"O": [[5.034, 5.228, 11.262], [2.102, 1.882, 3.12], [6.089, 9.052, 7.872], [3.267, 2.127, 7.436], [1.265, 10.112, 3.68], [0.797, 7.525, 3.837], [3.077, 0.593, 5.296], [10.156, 0.067, 2.92], [1.698, 0.195, 7.618], [6.127, 4.804, 6.596], [8.001, 3.062, 9.587], [6.757, 3.492, 4.457], [5.603, 6.383, 4.366], [8.641, 1.247, 0.624], [4.984, 4.142, 2.596], [8.479, 9.7, 7.262], [2.088, 4.936, 2.892], [7.797, 6.966, 6.169], [3.398, 0.377, 1.515], [3.033, 2.93, 0.622], [11.087, 2.044, 6.934], [8.05, 3.49, 2.057], [5.105, 8.528, 5.565], [10.886, 6.481, 6.059], [7.946, 0.494, 9.014], [4.276, 4.519, 8.558], [5.624, 9.603, 1.868], [11.178, 3.256, 9.505], [7.442, 5.983, 0.506], [10.698, 5.255, 2.523], [3.474, 7.481, 3.316], [9.812, 6.919, 0.877], [4.239, 10.881, 7.47], [10.746, 8.909, 2.114], [5.173, 1.445, 3.684], [3.505, 8.194, 8.728], [1.502, 4.096, 7.448], [1.563, 7.229, 1.013], [8.61, 5.848, 9.033], [0.006, 2.324, 1.581], [9.964, 7.723, 8.044], [2.554, 5.735, 10.363], [9.546, 4.211, 0.231], [3.859, 9.847, 3.705], [8.878, 4.785, 5.593], [5.73, 7.82, 10.824], [7.737, 1.384, 3.365], [3.663, 4.226, 5.434], [2.349, 3.335, 9.596], [6.765, 10.96, 5.531], [3.282, 9.248, 11.235], [5.242, 2.505, 10.003], [7.994, 5.813, 3.28], [10.03, 4.399, 7.587], [6.017, 10.724, 10.294], [2.596, 6.6, 5.392], [8.541, 1.995, 6.036], [8.455, 8.998, 10.122], [6.036, 1.792, 1.034], [7.102, 8.658, 3.924], [0.841, 11.031, 1.288], [1.499, 1.097, 10.356], [1.445, 6.471, 8.048], [5.468, 6.999, 1.947], [10.982, 5.742, 9.972], [2.544, 9.083, 6.175], [10.142, 2.711, 3.926], [0.395, 8.513, 10.122], [5.724, 2.117, 6.547], [0.486, 4.149, 5.147]], "Si": [[5.915, 6.467, 0.493], [3.071, 0.596, 6.895], [0.103, 10.332, 2.518]], "Ta": [[4.632, 3.669, 6.951], [2.292, 8.584, 4.375], [10.086, 3.157, 5.886], [5.355, 8.327, 3.383], [0.134, 7.1, 2.097], [5.096, 9.499, 0.112], [6.941, 1.487, 5.241], [7.105, 5.318, 4.98], [1.261, 4.923, 9.229], [1.252, 5.653, 6.279], [4.022, 3.808, 10.463], [9.292, 6.229, 7.176], [9.394, 1.669, 2.258], [4.167, 9.031, 7.238], [1.806, 1.376, 0.855], [6.269, 2.793, 2.543], [9.481, 4.169, 9.647], [7.556, 9.987, 8.849], [8.834, 5.325, 1.653], [3.508, 0.549, 3.435]], "Zr": [[2.182, 7.802, 10.312], [7.036, 1.55, 10.5], [3.795, 5.399, 3.75], [0.726, 3.545, 3.165], [9.944, 7.604, 10.051], [7.139, 8.994, 5.926], [1.256, 1.967, 8.443]]}}, "run_times": ["melt and quench on the learned potential PET-MAD-S 1.6 (with VASP's single points, to correct its pressure), 6 runs (100 to 103 atoms): 4,906 to 6,166 s each on 4 vCPUs (AMD EPYC, Intel Xeon).", "r²SCAN+rVV10 relaxation in VASP, 6 runs (100 to 103 atoms): 576 to 783 s each on 16 vCPUs (AMD EPYC, Intel Xeon).", "r²SCAN response to a field in VASP, 4 runs (100 to 103 atoms): 1,508 to 3,324 s each on 16 vCPUs (AMD EPYC, Intel Xeon).", "r²SCAN+rVV10 force constants in VASP, 4 runs (100 to 103 atoms): 516 to 1,100 s each on 16 vCPUs (AMD EPYC, Intel Xeon).", "r²SCAN+rVV10 elastic constants in VASP, 6 runs (100 to 103 atoms): 963 to 1,800 s each on 16 vCPUs (AMD EPYC, Intel Xeon).", "HSE06 levels in VASP, 4 runs (100 to 103 atoms): 225 to 306 s each on 16 vCPUs (AMD EPYC).", "r²SCAN optical spectrum in VASP, 4 runs (100 to 103 atoms): 432 to 787 s each on 16 vCPUs (AMD EPYC, Intel Xeon)."]}